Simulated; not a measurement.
{"formula": "Na2NiPdH6", "space_group": "Fm-3m", "property": "relaxed structure and formation energy", "method": {"name": "r²SCAN", "program": "dft", "known_error": "On compounds other than oxides and halides in our tests, it missed measured formation enthalpies by 0.06 eV per atom and volumes by 1.6% on average. Its competing phases and elements may have used any of our builds. Put on one zero, their energies agreed within 0.13 meV per atom in nine of ten, but about one magnetic run in fifty ended in another state."}, "notes": ["A learned potential took the relaxation's first steps, and DFT finished it. No distortion of lower symmetry was looked for, except any that an order of spins or orbitals brings, so the crystal may be unstable against one.", "The hull is built from a list of measured and predicted phases of these elements, in the same method. Most of those were relaxed by a learned potential and then loosely by DFT, which in a few left the potential's cell as it was.", "In our tests the cohesive energies of 22 transition metals missed by 0.4 eV per atom on average, and a compound carries its elements' errors in proportion.", "The states at the Fermi level are averaged over about 0.1 eV.", "The formation energy leaves out zero-point energy, which matters with so much hydrogen.", "Our list of phases has no other structure of this formula, so none was compared."], "values": {"formation_energy_eV_per_atom": -0.262, "energy_above_hull_meV_per_atom": 1, "cohesive_energy_eV_per_atom": 2.75, "band_gap_eV": 0.0, "states_at_fermi_level_per_eV_per_atom": 0.13, "unenhanced_sommerfeld_coefficient_mJ_per_K2_per_mol_of_atoms": 0.32, "density_g_per_cm3": 4.31, "volume_Å3_per_atom": 8.36, "magnetic_order": "none", "dimensions_of_bonding": 3, "is_polar": false, "nearest_neighbours_Å": {"Ni–H": 1.64, "Pd–H": 1.83, "Na–H": 2.46}, "neighbours": {"Na": "12 H at 2.46 Å [NaH₁₂ cuboctahedron]", "Ni": "6 H at 1.64 Å [NiH₆ octahedron]", "Pd": "6 H at 1.83 Å [PdH₆ octahedron]", "H": "1 Ni at 1.64 Å, 1 Pd at 1.83 Å and 4 Na at 2.46 Å"}, "shortest_distances_of_other_pairs_Å": {"Na–Ni": 3.01, "Na–Pd": 3.01, "Na–Na": 3.47, "Ni–Pd": 3.47}, "lowest_mixture_of_other_formulas": [{"formula": "NaNiH3", "space_group": "Pm-3m", "share_of_atoms": 0.5, "formation_energy_eV_per_atom": -0.228, "structure_is_from": "our own calculations"}, {"formula": "NaPdH3", "space_group": "Pm-3m", "share_of_atoms": 0.5, "formation_energy_eV_per_atom": -0.298, "structure_is_from": "Alexandria"}], "energy_above_that_mixture_meV_per_atom": 1}, "structure": {"cell": {"a": 6.941}, "sites": [["Na", "8c", 0.25, 0.25, 0.25], ["Ni", "4a", 0, 0, 0], ["Pd", "4b", 0.5, 0.5, 0.5], ["H", "24e", 0.2362, 0, 0]], "relaxed_in": "r²SCAN", "before_relaxation": {"source": "a calculated one from the Open Quantum Materials Database", "space_group": "Fm-3m", "cell": {"a": 6.949}, "sites": [["Na", "8c", 0.25, 0.25, 0.25], ["Ni", "4a", 0, 0, 0], ["Pd", "4b", 0.5, 0.5, 0.5], ["H", "24e", 0.2372, 0, 0]]}}, "notes_on_the_results": {"notes": ["Through its 12 H, Na shares faces with 6 Na, 4 Ni and 4 Pd, and corners with 12 Na. Through its 6 H, Ni shares faces with 8 Na, and corners with 6 Pd. Through its 6 H, Pd shares faces with 8 Na, and corners with 6 Ni.", "The formation energy is relative to bcc Na, ferromagnetic fcc Ni, fcc Pd (ferromagnetic in r²SCAN, unlike the real metal; the moments lower that metal by about 10 meV per Pd atom) and H₂ molecules.", "No lower state came from starting with parallel or opposed spins. The first, coarse run had moments, which died in the relaxation.", "Its electrons could fill whole bands, but these overlap the next by at least 1.07 eV."]}, "run_times": {"relaxation_and_ground_state": ["The learned potential PET-OMat, first guess at the structure, which DFT may not use (10 atoms): 11 s on 4 vCPUs (AMD EPYC).", "r²SCAN single point, 8 runs: from 5 s (10 atoms, 432 k-points, light settings) to 16 s (20 atoms, 216 k-points, spin-polarised, light settings) on 4 vCPUs (Intel Xeon), summing to 67 s.", "r²SCAN single point (20 atoms, 256 k-points, spin-polarised, light settings): 4 s on 16 vCPUs (AMD EPYC).", "r²SCAN relaxation, 2 runs (10 atoms, 432 k-points, spin-polarised, 5 steps): 11 to 18 s each on 4 vCPUs (Intel Xeon).", "r²SCAN single point with band energies (10 atoms, 8×8×8 k-mesh, bands at 108 k-points): 14 s on 4 vCPUs (Intel Xeon).", "Together these used 9.1 vCPU-minutes."]}}